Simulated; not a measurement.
{"formula": "TlLaTiO4", "space_group": "P4/nmm", "property": "refractive index and optical absorption", "method": {"name": "r²SCAN+rVV10 by independent particles, moved to HSE06's gap, without excitons, local fields, phonons or spin–orbit coupling", "program": "dft", "known_error": "In our tests on 54 crystals with direct gaps over 1.2 eV, it missed the refractive index measured below the gap by 3% on average, while Abbe numbers were about a quarter too high, and absorption near the edge was often only half the measured."}, "notes": ["Local fields would lower the index and the absorption most for light polarised perpendicular to its layers. In our tests on four layered semiconductors, that index less the one within the layers was 0.2 to 0.6 too high, so a large birefringence may be half the real one, and a small one many times too small or of the wrong sign. If p, d or f levels of Tl form a band edge, spin–orbit coupling mixes them, which can brighten a weak or forbidden transition, though not one that parity forbids, and can shrink the spread between polarisations. r²SCAN+rVV10 misplaces the f levels of La, so the transitions from or to them are unreliable.", "The onsets share the error of HSE06's gap. In our tests on 25 oxides of early transition metals to which it gave 2 to 4 eV, HSE06 missed the measured gap, mostly an edge of absorption, by 0.4 eV on average, and was usually too wide.", "The remaining notes are on the crystal's structure and ground state.", "The gap in r²SCAN+rVV10 is typically 20 to 30% too narrow, by our tests."], "caution": "Some of these results are doubtful; see the notes after them.", "structure": {"origin_choice": 2, "cell": {"a": 3.767, "c": 14.66}, "sites": [["Tl", "2c", 0.25, 0.25, 0.0891], ["La", "2c", 0.25, 0.25, 0.4021], ["Ti", "2c", 0.25, 0.25, 0.7438], ["O", "2c", 0.25, 0.25, 0.564], ["O", "2c", 0.25, 0.25, 0.8638], ["O", "4f", 0.75, 0.25, 0.2876]], "relaxed_in": "r²SCAN+rVV10", "starting_structure": "a calculated one, made by putting other elements into a structure from the Materials Project or the Crystallography Open Database and relaxing it with the learned potential PET-OMat"}, "values": {"refractive_index_at_long_wavelengths": 2.32, "electronic_permittivity": 5.39, "refractive_index_at_589_nm": 2.43, "birefringence_at_long_wavelengths": 0.016, "birefringence_at_589_nm": 0.002, "abbe_number": 16, "onset_of_direct_absorption_at_1_per_μm_eV": 3.6, "onset_above_band_gap_eV": 0.04, "onset_of_direct_absorption_at_10_per_μm_eV": 3.66, "direct_absorption_at_589_nm_per_μm": 0, "efficiency_of_an_ideal_solar_cell_0.5_μm_thick_by_direct_absorption_percent": 0.9}, "ground_state": {"method": "r²SCAN+rVV10", "program": "dft", "energy_above_hull_meV_per_atom": 28, "magnetic_order": "none"}, "notes_on_the_results": {"notes": ["Every transition is moved up by 0.62 eV, which makes the least direct gap 3.57 eV, as in HSE06. That is also its band gap, to within 0.02 eV.", "The transition across r²SCAN+rVV10's least direct gap, at Γ, is forbidden or nearly so: its Kane energy 2|p|²/m is under 0.01 eV. The first transition at that point whose mean Kane energy is 1 eV or more lies 0.24 eV higher. But absorption is strong just above that gap, so the transition across the least direct gap doesn't describe the edge.", "Some polarisation reaches 1 per μm at 3.59 eV, and at 3.87 eV all of them do, a spread of 0.28 eV. By axis, it is first reached at 3.59 eV across c and 3.87 eV along c.", "Up to 11 eV, the mean ε₂, smoothed by 0.1 eV, has 5 peaks, of which the lowest in energy and the most prominent are 5.8 at 4.8 eV, 5.9 at 5.5 eV, 7.3 at 7.0 eV and 5.1 at 10.1 eV.", "Spin–orbit coupling, which is left out, narrows the least direct gap by 0.19 eV, and may move the onsets by as much."]}, "run_times": {"this_property": ["HSE06 single point with band energies (14 atoms, 50 k-points, bands at 9 k-points): 15 s on 16 vCPUs (AMD EPYC).", "r²SCAN+rVV10 single point with independent-particle optics (14 atoms, 98 k-points, 139 bands, k·p interpolation between the k-points): 95 s on 4 vCPUs (Intel Xeon).", "r²SCAN+rVV10 single point with independent-particle optics (14 atoms, 98 k-points, 1 k-point for the optics, 57 empty bands): 30 s on 4 vCPUs (Intel Xeon).", "Together these used 12 vCPU-minutes."]}}